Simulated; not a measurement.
{"formula": "MgZrN2", "space_group": "I4_1/amd", "property": "point defect", "of": {"defect": "interstitial N"}, "method": {"name": "HSE06 supercell at one k-point, with the atoms held where r²SCAN left them after a search in PBEsol, and corrected for its size", "program": "VASP 6.6.1, with our DFT code for the band gap and the permittivities, and pydefect 0.10.1 for the correction", "known_error": "This sort of defect wasn't checked systematically, but donors' levels deeper than 0.1 eV were 0.3 eV from measured ones on average, and anion vacancies' 0.5 eV."}, "notes": ["Charges from +3 to −3 were calculated, in a supercell of 80 atoms whose images lie 10.0 Å apart. There, at one mean-value k-point, away from Γ, VASP relaxed 20 defect structures with PBEsol, and then, with r²SCAN, the best at each charge that the defect held. A relaxation stops, often at its first step in the second functional, once it is predicted to gain under 4 meV more in the first or 8 meV in the second, and that gain is counted. One that runs out of steps may have up to 50 meV left. The size correction (after Kumagai and Oba) uses a static permittivity of 42 to 56 by axis.", "Each charge's spin was chosen at a k-point that splits degenerate levels, and in PBEsol unless another came close there, so a higher one may be the true one. Only its likeliest places were calculated, so a lower one may have been missed. Only the nearest neighbours are listed, so longer bonds may be left out."], "caution": "Some of these results are doubtful; see the notes after them.", "values": {"host_band_gap_eV": 1.6, "stable_charges": [3, 2, 1, 0, -1], "further_charges_may_be_stable": true, "transition_levels": [{"charges": "+3/+2", "above_valence_band_eV": 0.13, "below_conduction_band_eV": 1.47}, {"charges": "+2/+1", "above_valence_band_eV": 0.49, "below_conduction_band_eV": 1.1}, {"charges": "+1/0", "above_valence_band_eV": 0.76, "below_conduction_band_eV": 0.84}, {"charges": "0/-1", "above_valence_band_eV": 1.16, "below_conduction_band_eV": 0.44}]}, "structure": {"origin_choice": 2, "cell": {"a": 4.457, "c": 9.209}, "sites": [["Mg", "4a", 0, 0.75, 0.125], ["Zr", "4b", 0, 0.25, 0.375], ["N", "8e", 0, 0.25, 0.1347]], "relaxed_in": "r²SCAN", "starting_structure": "a calculated one from the Materials Project"}, "ground_state": {"method": "r²SCAN", "program": "our DFT code", "energy_above_hull_meV_per_atom": 0, "magnetic_order": "none"}, "notes_on_the_results": {"notes": ["VASP then ran HSE06 on five of the defect's structures and on the perfect cell, with the atoms held. Those are the states that were stable in r²SCAN or might become so, and the hybrid hasn't tested any other charge. The valence-band top is the perfect cell's highest level, moved by r²SCAN's step from its k-point to the true top, and the gap of 1.6 eV is HSE06's by our DFT code.", "As the Fermi level rises through the gap, the defect's charge goes from +3 to +2, then +1, then 0, then −1. (+3/+2) lies 0.13 eV above the valence-band top and 1.47 eV below the conduction-band bottom. (+2/+1) lies 0.49 eV above the valence-band top and 1.10 eV below the conduction-band bottom. (+1/0) lies 0.76 eV above the valence-band top and 0.84 eV below the conduction-band bottom. (0/−1) lies 1.16 eV above the valence-band top and 0.44 eV below the conduction-band bottom.", "Counting from the valence-band top, the study from r²SCAN's energies, in the same gap, has (+3/+2) at 0.39 eV; (+2/+1) at 0.65 eV; (+1/0) at 0.81 eV; (0/−1) at 1.23 eV.", "At a charge of −1, it has 1 N at 1.39 Å. At a charge of 0, with one unpaired electron and 72% of the atoms' spin on two N, it has 1 N at 1.33 Å. At a charge of +1, with two unpaired electrons and 70% of the atoms' spin on two N, it has 1 N at 1.25 Å. At a charge of +2, with one unpaired electron and 65% of the atoms' spin on two N, it has 1 N at 1.19 Å. At a charge of +3, it has 1 N at 1.16 Å.", "At a charge of +3, HSE06 leaves a force of 1.7 eV/Å, net of any in the perfect cell, on an atom, so that state might gain up to some tenths of an eV by relaxing.", "That near the valence-band top, and at so high a charge, (+3/+2) may not lie in the gap at all, given the error of the correction for the cell's size. The search stops at a charge of +3, though the defect has more electrons to lose. So a level may be missing where the Fermi level is low.", "In r²SCAN another spin lay about as low at a charge of +1. The hybrid wasn't run with that spin, so such a charge may be more stable than it seems here.", "The remaining notes are on the crystal's structure and ground state.", "At its size, the gap in r²SCAN is typically 20 to 40% too narrow, by our tests, and can be under half the real one."]}, "run_times": {"this_property": ["Our DFT code, r²SCAN single point (8 atoms, 5×5×5 k-mesh): 2 s on 4 vCPUs (AMD EPYC 9R45).", "Our DFT code, HSE06 single point (8 atoms, 147 k-points): 9.7 min on 16 vCPUs (Intel Xeon).", "Our DFT code, r²SCAN single point with band energies (8 atoms, 245 k-points, bands at 4 k-points): 4 s on 4 vCPUs (Intel Xeon 6975P-C).", "Our DFT code, r²SCAN DFPT Γ-point phonons, permittivity and Born charges with their ground state (8 atoms, 245 k-points, 980-point k-mesh for the density and further k-points of its own for the field's response): 32 s on 16 vCPUs (Intel Xeon).", "pydefect, finite-size charge corrections, 28 runs: 2 to 3 s each on 4 vCPUs, summing to 73 s.", "Its runs, timed or not, include those on the perfect crystal, and the semilocal search for the defect's structures."]}}